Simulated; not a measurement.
{"formula": "FeAuTe4", "space_group": "C2/m", "property": "magnetic ordering temperature, exchange couplings and magnons", "method": {"name": "r²SCAN linear response, with a classical Monte Carlo", "program": "The DFT code and UppASD 6.0.2"}, "notes": ["The spins are turned slightly, with all the electrons free to relax, and the energy is mapped on E = −Σ J e·e over pairs of unit vectors, so a positive J favours parallel spins.", "The Curie–Weiss temperature is much rougher than an ordering temperature, and can have the wrong sign where couplings compete.", "A coupling's neighbours are the number of such pairs that an atom of its first site has, on average.", "The values leave out spin–orbit coupling.", "The remaining notes are on the crystal's structure and ground state.", "r²SCAN+rVV10 can give a metal moments that are too large, or that the real one lacks, and can choose the wrong order."], "structure": {"cell": {"a": 12.879, "b": 4.004, "c": 7.122, "beta": 123.6}, "sites": [["Fe", "2a", 0, 0, 0], ["Au", "2d", 0, 0.5, 0.5], ["Te", "4i", 0.1464, 0, 0.8439], ["Te", "4i", 0.3735, 0, 0.7014]], "relaxed_in": "r²SCAN+rVV10", "starting_structure": "a calculated one from the Alexandria database"}, "values": {"curie_temperature_K": 237, "mean_field_temperature_K": 298, "curie_weiss_temperature_K": 298, "model_keeps_the_order": true, "magnon_bandwidth_meV": 126, "spin_wave_stiffness_meV_Å2": 397, "exchange_stiffness_pJ_per_m": 2.8, "mean_spins_with_what_they_induce_μB": {"Fe": 2.66}, "chief_couplings": [{"pair": "Fe–Fe", "distance_Å": 4.0, "neighbours": 2, "J_meV": 1.1}, {"pair": "Fe–Fe", "distance_Å": 6.74, "neighbours": 4, "J_meV": 7.6}, {"pair": "Fe–Fe", "distance_Å": 6.74, "neighbours": 4, "J_meV": 4.9}, {"pair": "Fe–Fe", "distance_Å": 7.12, "neighbours": 2, "J_meV": -3.3}, {"pair": "Fe–Fe", "distance_Å": 8.01, "neighbours": 2, "J_meV": 0.7}, {"pair": "Fe–Fe", "distance_Å": 8.8, "neighbours": 4, "J_meV": 9.5}, {"pair": "Fe–Fe", "distance_Å": 8.8, "neighbours": 4, "J_meV": 0.6}, {"pair": "Fe–Fe", "distance_Å": 12.12, "neighbours": 4, "J_meV": -0.6}, {"pair": "Fe–Fe", "distance_Å": 12.12, "neighbours": 4, "J_meV": 0.2}]}, "ground_state": {"method": "r²SCAN+rVV10", "program": "dft", "energy_above_hull_meV_per_atom": 53, "magnetic_order": "ferromagnetic"}, "notes_on_the_results": {"notes": ["In this calculation it is a metal.", "All of one atom's couplings add up to: Fe +77.0 meV. The model fades them out between 12 and 24 Å, and each sum is of the faded ones, though the chief couplings are given whole.", "In the model this order is stable against every small turn, so no spiral, canting or other order lies lower.", "The magnons are from linear spin-wave theory without anisotropy. Their stiffness is the geometric mean of three principal values that run from 180 to 640 meV Å². The higher magnons would be broadened by the electrons' spin flips.", "The response is on a k-mesh of 576 points, with a smearing of 0.1 eV.", "A metal's distant couplings converge slowly. In our test on 142 metals of up to 16 atoms, by the force theorem, a k-mesh 1.5 times as fine, with the couplings faded out by 36 Å, changed the mean-field temperature by a median 1%. It changed those stiffnesses and magnon speeds that we would give as values by a median 3%, and one in ten by over 14%, and it reversed the order's stability against small turns in 9 of the metals."]}, "run_times": {"this_property": ["r²SCAN single point (6 atoms, 108 k-points, spin-polarised, light settings): 14 s on 4 vCPUs (Intel Xeon).", "r²SCAN single point with exchange couplings (6 atoms, 576 k-points, spin-polarised): 4.9 min on 8 vCPUs (Intel Xeon).", "UppASD, classical Heisenberg Monte Carlo temperature scan with the model's ground state and spin waves (1 spin and 190 couplings per cell, supercells of some thousands of spins): 3.3 min on 2 vCPUs (AMD EPYC).", "Together these used 47 vCPU-minutes."]}}